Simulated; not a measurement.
{"formula": "LaAl3", "space_group": "P6_3/mmc", "property": "relaxed structure and ground state", "method": {"name": "LDA", "program": "dft", "in_general": "The crystal is relaxed with density functional theory in a plane-wave PAW code, using LDA, the local density approximation, with spin. DFT starts from a learned potential's guess (PET-MAD or PET-OMat) where that lies near the starting structure, and from the starting structure too where the guess goes far. A few collinear magnetic orders are tried wherever a moment survives, and the relaxation keeps the starting symmetry unless such an order lowers it. All this is at 0 K, for perfectly ordered crystals, without zero-point energy, spin–orbit coupling, a Hubbard U or long-range dispersion forces.", "caveats": ["Its PAW files were made for PBE, and in tests two programs' LDA formation energies typically differed by 0.01 eV per atom, and by 0.02 in oxides."]}, "values": {"volume_Å3_per_atom": 21.17, "density_g_per_cm3": 4.31, "formation_energy_eV_per_atom": -0.438, "band_gap_eV": 0.0, "magnetic_order": "none"}, "structure": {"cell": {"a": 6.556, "c": 4.551}, "sites": [["La", "2c", "1/3", "2/3", 0.25], ["Al", "6h", 0.8605, 0.721, 0.25]], "relaxed_in": "LDA", "starting_structure": "a calculated one from the Materials Project", "before_relaxation": {"space_group": "P6_3/mmc", "cell": {"a": 6.695, "c": 4.622}, "sites": [["La", "2c", "1/3", "2/3", 0.25], ["Al", "6h", 0.8645, 0.729, 0.25]]}}, "notes_on_the_results": {"notes": ["Relaxed LaAl₃: space group P6_3/mmc, 8 atoms in the primitive cell, 21.17 Å³ per atom, 4.31 g/cm³", "Neighbours: La has 12 Al (6 at 3.17 and 6 at 3.29 Å) [distorted anticuboctahedron]. Al has 6 Al (2 at 2.74 and 4 at 2.77 Å) and 4 La (2 at 3.17 and 2 at 3.29 Å).", "Formation energy: −0.438 eV per atom, from double hcp La (space group P6_3/mmc) and fcc Al (space group Fm-3m).", "Magnetism: no moments survive from a start with parallel spins.", "Band gap (LDA): none, so it is a metal. The density of states at the Fermi level, averaged over about 0.1 eV, is 0.38 per eV per atom."]}, "run_times": {"this_calculation": ["LDA single point, 4 runs (8 atoms): from 5 s (704 k-points) to 12 s (80 k-points, spin-polarised) on 4 vCPUs, summing to 33 s.", "LDA relaxation, 2 runs (8 atoms): 16 s (288 k-points, 6 steps) and 16 s (704 k-points, 4 steps) on 4 vCPUs (AMD EPYC).", "LDA single point with band energies (8 atoms, 324 k-points, bands at 130 k-points): 27 s on 4 vCPUs (Intel Xeon).", "Together these used 6.1 vCPU-minutes."]}}